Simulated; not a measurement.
{"formula": "PaRu2Au", "space_group": "P4/mmm", "property": "Mössbauer parameters", "of": {"nucleus": "99Ru"}, "method": {"name": "r²SCAN", "program": "dft", "known_error": "In our tests its isomer shifts missed 11 measured ones by 0.06 mm/s on average, of a range of 1.9."}, "notes": ["The parameters are for atoms at rest. Velocities are for the γ ray of 89.4 keV. The coupling is eQVzz, for the excited level's tabulated quadrupole moment Q of +231 mb (Stone, IAEA, INDC(NDS)-0833, 2021).", "The hyperfine field rests on the calculated magnetic order, leaves out its orbital and dipolar parts, which can be as large, and isn't given as a value. In our tests on two oxides, with parallel spins, it was 0.9 and 2.9 times the measured one.", "The isomer shift is against Ru metal, from the density at the nucleus by a straight line that is fitted to the measured shifts of 11 sites. Four of those are complex ions, which we calculated in salts of our own choice. We haven't compared this nucleus's calculated couplings with measured ones.", "Spin–orbit coupling is left out, which can move the gradients at and beside Pa and Au. In our tests it moved some heavy elements' by next to nothing, and Bi's in Bi₂Se₃ by over half.", "The gradients are those of the magnetic state, whose order, uneven filling of the orbitals or slight distortion can give a site a gradient or an asymmetry that the structure's symmetry forbids.", "The remaining notes are on the crystal's structure and ground state.", "Few compounds of Pa have been made, so a missing competing phase is likelier than usual.", "DFT can miss strong correlation in the 5f bands of protactinium, so the real states at the Fermi level may be quite different.", "The magnetic orders were compared without spin–orbit coupling, which is strong on Ru, and can change which is lowest."], "caution": "The crystal's structure or ground state is in some doubt; see the notes after the results.", "values": {"sites": {"Ru": {"isomer_shift_mm_per_s": -0.31, "quadrupole_coupling_mm_per_s": -0.54, "Vzz_1e21_V_per_m2": -6.98, "asymmetry": 0.1, "Vzz_axis": "at right angles to c", "contact_hyperfine_field_T": null}}}, "structure": {"cell": {"a": 4.245, "c": 3.802}, "sites": [["Pa", "1a", 0, 0, 0], ["Ru", "2e", 0, 0.5, 0.5], ["Au", "1c", 0.5, 0.5, 0]], "relaxed_in": "r²SCAN", "starting_structure": "a calculated one from the Open Quantum Materials Database"}, "ground_state": {"method": "r²SCAN", "program": "dft", "energy_above_hull_meV_per_atom": 0, "magnetic_order": "ferromagnetic"}, "notes_on_the_results": {"notes": ["At Ru the calculation gives a contact hyperfine field of −10.7 T, counted as positive along the crystal's net spin moment.", "By Löwdin's projections, Ru's d orbitals hold 7.32 electrons, and dxy + dx²−y² − (dxz + dyz)/2 − dz² is +0.06, with z along the axis of Vzz. These counts move charge from anions to cations, so they compare only between sites with like neighbours, and to about 0.03 electron. A positive imbalance makes Vzz more positive, but uneven p orbitals, which aren't counted, often outweigh it.", "The remaining notes are on the crystal's structure and ground state.", "DFT often gives a metal weak moments that the real one lacks, so this one's may not be real."]}, "run_times": {"this_property": ["r²SCAN single point with electric field gradients, 2 runs (4 atoms, spin-polarised): 59 s (5,600 k-points) and 1.9 min (14,196 k-points) on 16 vCPUs (Intel Xeon).", "r²SCAN single point (4 atoms, 2,904 k-points, spin-polarised): 2.1 min on 4 vCPUs (Intel Xeon).", "Together these used 55 vCPU-minutes."]}}